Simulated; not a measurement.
{"formula": "La5Ge3P", "space_group": "P6_3/mcm", "property": "electric field gradients and quadrupole couplings", "method": {"name": "r²SCAN", "program": "dft", "known_error": "In our tests on 74 crystals, 83 quadrupole couplings of various elements lay typically 10% from the measured ones, and within 25% four times in five, though small ones can be far off."}, "notes": ["The gradients are for atoms at rest. Vzz is the tensor's principal value of largest size. A coupling is the size of eQVzz/h, for the isotope's tabulated quadrupole moment Q (Stone, IAEA, INDC(NDS)-0833, 2021). A site's number counts its element's sites in the structure's order."], "caution": "Some of these results are doubtful; see the notes after them.", "structure": {"cell": {"a": 9.125, "c": 7.308}, "sites": [["La", "4d", "1/3", "2/3", 0], ["La", "6g", 0.2453, 0, 0.25], ["Ge", "6g", 0.5967, 0, 0.25], ["P", "2b", 0, 0, 0]], "relaxed_in": "r²SCAN", "starting_structure": "a guess, made by putting other elements into another crystal's structure, and relaxing or resizing it with learned potentials"}, "values": {"sites": {"La1": {"Vzz_1e21_V_per_m2": -2.31, "asymmetry": 0.0, "Vzz_axis": "along c (towards a neighbouring La)", "isotope": "139La", "quadrupole_coupling_size_MHz": 11.5, "highest_NQR_line_MHz": 2.47}, "La2": {"Vzz_1e21_V_per_m2": -12.2, "asymmetry": 0.45, "Vzz_axis": "at right angles to c (towards a neighbouring Ge)", "isotope": "139La", "quadrupole_coupling_size_MHz": 60.9, "highest_NQR_line_MHz": 12.8}, "Ge": {"Vzz_1e21_V_per_m2": 7.22, "asymmetry": 0.23, "isotope": "73Ge", "quadrupole_coupling_size_MHz": 34.2, "highest_NQR_line_MHz": 5.68}, "P": {"Vzz_1e21_V_per_m2": -0.9, "asymmetry": 0.0}}}, "ground_state": {"method": "r²SCAN", "program": "dft", "energy_above_hull_meV_per_atom": 91, "magnetic_order": "none"}, "notes_on_the_results": {"notes": ["At Ge and P, a coarser mesh of k-points may change the gradient by up to a quarter, or by 0.04 × 10²¹ V/m² where it is small.", "The remaining notes are on the crystal's structure and ground state.", "The ground state's bands, in r²SCAN, touch or overlap only slightly, and that functional can close a real gap."]}, "run_times": {"this_property": ["r²SCAN single point with electric field gradients, 2 runs (18 atoms): 17 s (252 k-points) and 26 s (441 k-points) on 16 vCPUs (Intel Xeon)."]}}